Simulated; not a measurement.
{"formula": "FeRuPtGa", "space_group": "F-43m", "property": "Mössbauer parameters", "of": {"nucleus": "99Ru"}, "method": {"name": "r²SCAN", "program": "dft", "known_error": "In our tests its isomer shifts missed 11 measured ones by 0.06 mm/s on average, of a range of 1.9."}, "notes": ["The parameters are for atoms at rest. Velocities are for the γ ray of 89.4 keV.", "The hyperfine field rests on the calculated magnetic order, leaves out its orbital and dipolar parts, which can be as large, and isn't given as a value. In our tests on two oxides, with parallel spins, it was 0.9 and 2.9 times the measured one.", "The isomer shift is against Ru metal, from the density at the nucleus by a straight line that is fitted to the measured shifts of 11 sites. Four of those are complex ions, which we calculated in salts of our own choice.", "The values leave out spin–orbit coupling.", "The remaining notes are on the crystal's structure and ground state.", "The magnetic orders were compared without spin–orbit coupling, which is strong on Ru, and can change which is lowest.", "r²SCAN can give a metal moments that are too large, or that the real one lacks, and can choose the wrong order."], "structure": {"cell": {"a": 6.044}, "sites": [["Fe", "4a", 0, 0, 0], ["Ru", "4c", 0.25, 0.25, 0.25], ["Pt", "4d", 0.75, 0.75, 0.75], ["Ga", "4b", 0.5, 0.5, 0.5]], "relaxed_in": "r²SCAN", "starting_structure": "a calculated one from the Alexandria database"}, "values": {"sites": {"Ru": {"isomer_shift_mm_per_s": -0.56, "quadrupole_coupling_mm_per_s": 0, "contact_hyperfine_field_T": null}}}, "ground_state": {"method": "r²SCAN", "program": "dft", "energy_above_hull_meV_per_atom": 0, "magnetic_order": "ferromagnetic"}, "notes_on_the_results": {"notes": ["At Ru the calculation gives a contact hyperfine field of −51.5 T, counted as positive along the crystal's net spin moment.", "By Löwdin's projections, Ru's d orbitals hold 7.57 electrons. These counts move charge from anions to cations, so they compare only between sites with like neighbours, and to about 0.03 electron."]}, "run_times": {"this_property": ["r²SCAN single point with electric field gradients (4 atoms, 26×26×26 k-mesh, spin-polarised): 32 s on 16 vCPUs (AMD EPYC).", "r²SCAN single point with electric field gradients (4 atoms, 19×19×19 k-mesh, spin-polarised): 82 s on 4 vCPUs (Intel Xeon).", "r²SCAN single point (4 atoms, 16×16×16 k-mesh, spin-polarised): 69 s on 4 vCPUs (Intel Xeon).", "Together these used 19 vCPU-minutes."]}}